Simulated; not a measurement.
{"property": "how strain changes a hop's barrier", "host": "zinc-blende InP", "formula": "InP", "defect": "S on a site of P paired with a vacancy of P", "symbol": "S_P–v_P", "method": "Plane-wave PAW DFT, in a supercell of 256 sites with one k-point away from Γ, Gaussian smearing of 0.01 eV and no symmetry, at 0 K and without vibrations, dispersion or spin–orbit coupling. The starts are the lowest form and the highest saddle of the lowest path for long-range travel that a search with elastic bands had found in r²SCAN, without strain and with an older build. That path keeps the vacancy within 5.8 Å of the guest. r²SCAN relaxed the atoms to 0.005 eV/Å without strain, and to 0.01 at each strain of the series. The saddle, to twice those forces, came from a minimum-mode search that tested its curvature and order once but not its ends, and was mostly followed by relaxations across that mode and our own Newton steps along it. HSE06, PBEsol and DD-r²SCAN each moved the atoms again, without strain. Each method has its own lattice and elastic constants, and its cutoff's middle is 450 eV in r²SCAN, 390 eV in HSE06, 390 eV in PBEsol and 450 eV in DD-r²SCAN. DD-r²SCAN is a dielectric-dependent global hybrid on r²SCAN, whose 10.3% of exact exchange is the inverse of r²SCAN's optical permittivity. Each relaxed cell was searched for lower electronic states. A strained one starts from the unstrained structure and magnetic order, so another form may come lower under strain. Dipoles come from the stress less the perfect supercell's, averaged over the defect's own symmetry.", "known_error": "This kind missed its check against measurements. The main methods missed five measured migration volumes, all small, by 93% of their mean size on average. Only one was in a host with a gap, germanium, where r²SCAN has the right sign but over twice the size. No saddle's anisotropy was checked. A migration volume can depend on the supercell's size, mostly in oxides and Ge. In r²SCAN a larger supercell changed 13 of 77 migration volumes by over 10% and 0.5 Å³, with a median of 19% among those. Ten of them were among the 32 in oxides, and two among the five in Ge.", "definitions": "Strain and stress are positive in tension. The conventional cell's a lies along x and its b in the plane of x and y, and tensors are listed as xx, yy, zz, yz, xz and xy. The elastic dipole is minus the formation energy's slope in the strain, with the atoms' chemical potentials fixed. The relaxation volume is that energy's slope in the pressure, where 1 Å³ is 6.24 meV/GPa. It's the crystal's change of volume at a fixed number of sites. An atom's listed neighbours are only its nearest, and may leave out bonds that are over about a tenth longer. So these volumes and the series leave out the new site that a vacancy's atom may take elsewhere, which its formation volume and enthalpy would include. The barrier is the saddle's energy over the lowest form's, which needn't lie beside it, and leaves out the defect's formation. The migration dipole is the saddle's less the mean over the lowest form's orientations, and a positive migration volume means that pressure raises the barrier. Under biaxial strain the crystal is a film on the named plane with a free face, and under uniaxial stress a bar along the named direction with free sides, both by linear elasticity. Slopes are for the printed orientation under each equivalent plane or direction. The series takes at each sign the one that lowers the energy most, as if the defect could turn, and does so for the form and the saddle separately, so it gives the easiest copy of this hop, which needn't be enough for long-range travel. The barrier's slopes hold only while a strain splits the lowest form's orientations by less than kT.", "notes": ["Another saddle on the path lay within 0.15 eV of this one, and could become the highest under strain.", "This charge needn't be the stable one at a given Fermi level.", "PBEsol has no value for the saddle, since its spin was shared out differently.", "In r²SCAN the search for lower electronic states lowered the saddle by 0.02 eV, and the values are for that lower state."], "host_crystal": {"space_group": "F-43m", "a_b_c_Å": {"r²SCAN": [5.907, 5.907, 5.907], "HSE06": [5.902, 5.902, 5.902], "PBEsol": [5.878, 5.878, 5.878], "DD-r²SCAN": [5.892, 5.892, 5.892]}, "volume_per_atom_Å3": {"r²SCAN": 25.76, "HSE06": 25.7, "PBEsol": 25.39, "DD-r²SCAN": 25.57}, "bulk_modulus_GPa": {"r²SCAN": 68, "HSE06": 69, "PBEsol": 67, "DD-r²SCAN": 71}, "elastic_constants_in_r²SCAN_GPa": {"C11": 98, "C12": 53, "C44": 46}, "band_gap_eV": {"r²SCAN": 1.03, "HSE06": 1.36, "PBEsol": 0.57, "DD-r²SCAN": 1.53}, "gap_under_pressure_meV_per_GPa": {"r²SCAN": 85.5, "HSE06": 88.5, "PBEsol": 80.2, "DD-r²SCAN": 87.7}}, "lowest_form": {"charge": 0, "net_spin_μB": 0, "structure_in_r²SCAN": {"point_group_within_0.04_Å": "1", "in_words": "One S has 4 In at 2.61 to 2.72 Å, and lies on a site of P, which in the perfect crystal has 4 neighbours at a mean 2.56 Å. A site of P, which in the perfect crystal has 4 neighbours at a mean 2.56 Å, is empty, with 4 In at 2.11 to 2.28 Å from its middle. The host's other largest moves are In by 0.62 Å, In by 0.60 Å, In by 0.52 Å and In by 0.49 Å.", "nearest_atoms_Å": ["S -1.49 -1.53 -0.02", "In 0.47 0.01 1.08", "In 0.43 3.11 -1.04", "In 2.61 3.12 1.14", "In 2.62 -0.07 -1.13", "In -2.99 -3.00 1.53", "In 0.02 -3.04 -1.53", "In -2.91 0.12 -1.50"]}, "Bader_charges_and_volumes_in_r²SCAN": "S -1.01 e and 30.1 Å³; the perfect host's In +0.98 e and 21.6 Å³; the perfect host's P -0.98 e and 30.0 Å³", "elastic_dipole_eV": {"r²SCAN": [-13.8, -2.7, -14.0, 0.1, 0.4, 1.1], "HSE06": [-13.9, -2.3, -14.1, 0.1, 0.5, 1.1], "PBEsol": [-14.0, -4.0, -14.1, 0.1, 0.4, 1.2], "DD-r²SCAN": [-14.5, -2.6, -14.6, 0.1, 0.5, 1.1]}, "relaxation_volume_Å3": {"r²SCAN": -23.9, "HSE06": -23.4, "PBEsol": -25.7, "DD-r²SCAN": -23.9}}, "saddle": {"charge": 0, "net_spin_μB": 0, "structure_in_r²SCAN": {"point_group_within_0.04_Å": "1", "in_words": "One S has 4 In at 2.62 to 2.66 Å, and lies on a site of P, which in the perfect crystal has 4 neighbours at a mean 2.56 Å. A site of P, which in the perfect crystal has 4 neighbours at a mean 2.56 Å, is empty, with 1 In at 2.02 Å, 2 In at 2.22 to 2.23 Å and 1 In at 3.67 Å from its middle. The host's other largest moves are In by 1.12 Å, P by 1.01 Å, In by 0.58 Å and In by 0.47 Å. The largest moments, in μB, are 0.28 on P, -0.23 on In, 0.15 on In and -0.11 on In.", "nearest_atoms_Å": ["S 0.01 -1.53 -1.52", "In 1.04 2.84 2.64", "In -1.20 0.28 2.91", "In -1.08 3.04 0.29", "In 2.22 -0.43 -0.64", "In 1.52 -3.06 -3.04", "In -1.51 0.12 -2.93", "In -1.53 -2.95 0.11", "P 2.28 2.01 -0.85"]}, "Bader_charges_and_volumes_in_r²SCAN": "S -1.00 e and 30.9 Å³", "elastic_dipole_eV": {"r²SCAN": [-9.5, 0.8, -6.6, 2.1, -0.9, -5.2], "HSE06": [-8.2, 1.9, -7.3, 3.2, -1.6, -3.8], "DD-r²SCAN": [-8.8, 1.9, -7.9, 3.5, -1.7, -4.0]}, "relaxation_volume_Å3": {"r²SCAN": -11.9, "HSE06": -10.5, "DD-r²SCAN": -11.2}}, "hop": {"largest_moves_between_its_ends": "In by (-1.2, 0.2, 1.2) Å and P by (1.1, -0.8, -0.8) Å", "barrier_eV": {"r²SCAN": 2.08, "HSE06": 2.14, "DD-r²SCAN": 2.15}, "migration_dipole_eV": {"r²SCAN": [0.7, 11.0, 3.6, 2.1, -0.9, -5.2], "HSE06": [1.9, 12.0, 2.8, 3.2, -1.6, -3.8], "DD-r²SCAN": [1.7, 12.5, 2.7, 3.5, -1.7, -4.0]}, "migration_volume_Å3": {"r²SCAN": 11.9, "HSE06": 12.9, "DD-r²SCAN": 12.7}, "slopes_of_the_barrier": {"meV_per_%_of_biaxial_strain": {"(0 0 1)": {"r²SCAN": -77, "HSE06": -109, "DD-r²SCAN": -113}, "(0 1 0)": {"r²SCAN": 77, "HSE06": 82, "DD-r²SCAN": 92}, "(1 0 0)": {"r²SCAN": -139, "HSE06": -128, "DD-r²SCAN": -132}}, "meV_per_%_of_strain_under_uniaxial_stress": {"[1 1 0]": {"r²SCAN": 14, "HSE06": -16, "DD-r²SCAN": -15}, "[1 -1 0], [0 1 1]": {"r²SCAN": -90, "HSE06": -94, "DD-r²SCAN": -99}, "[1 0 -1]": {"r²SCAN": 30, "HSE06": 24, "DD-r²SCAN": 29}, "[0 1 -1]": {"r²SCAN": -48, "HSE06": -31, "DD-r²SCAN": -30}, "[1 0 1]": {"r²SCAN": 47, "HSE06": 57, "DD-r²SCAN": 62}}}, "classical_rates_with_an_assumed_prefactor_of_1e13_per_s": {"at_400_°C": {"log10_of_hops_per_s": {"r²SCAN": -2.6, "HSE06": -3.0, "DD-r²SCAN": -3.1}, "factor_at_1_GPa_of_pressure": {"r²SCAN": 0.28, "HSE06": 0.25, "DD-r²SCAN": 0.26}, "range_of_the_methods_in_decades": 0.6}}}, "agreement_of_the_methods": "Each of the defect's volumes and slopes has 3 to 4 methods. Of the 11 that aren't close to zero, they differ on the sign of 1 (the uniaxial slope for the barrier on [1 1 0]), and their range is a median 16% of the largest size.", "series_in_r²SCAN": {"hydrostatic_pressure": {"volume_change_%": [-1.5, 0.0, 1.5], "pressure_GPa": [1.06, 0.0, -0.99], "lowest_form": {"change_in_formation_energy_meV": [-163, 0, 142], "mean_distance_from_S_to_its_4_nearest_In_Å": [2.631, 2.645, 2.659], "mean_distance_from_an_empty_site_of_P_to_its_neighbours_Å": [2.177, 2.203, 2.229]}, "saddle": {"change_in_formation_energy_meV": [-89, 0, 63], "mean_distance_from_S_to_its_4_nearest_In_Å": [2.623, 2.64, 2.657], "mean_distance_from_an_empty_site_of_P_to_its_neighbours_Å": [2.493, 2.533, 2.58]}, "barrier_eV": [2.154, 2.08, 2.001]}, "biaxial_strain_on_(0 0 1)_unless_another_is_named": {"strain_%": [-2.0, -1.0, 0.0, 1.0, 2.0], "stress_GPa": [-1.98, -0.96, 0.0, 0.9, 1.75], "volume_change_per_unit_strain": 0.91, "lowest_form": {"plane": ["(0 1 0)", "(0 1 0)", null, "(0 0 1)", "(0 0 1)"], "change_in_formation_energy_meV": [-554, -263, 0, 8, 9], "mean_distance_from_S_to_its_4_nearest_In_Å": [2.629, 2.637, 2.645, 2.654, 2.664], "mean_distance_from_an_empty_site_of_P_to_its_neighbours_Å": [2.186, 2.193, 2.203, 2.221, 2.241]}, "saddle": {"plane": ["(0 1 0)", "(0 1 0)", null, "(1 0 0)", "(1 0 0)"], "change_in_formation_energy_meV": [-414, -190, 0, -58, -132], "mean_distance_from_S_to_its_4_nearest_In_Å": [2.619, 2.63, 2.64, 2.645, 2.65], "mean_distance_from_an_empty_site_of_P_to_its_neighbours_Å": [2.475, 2.51, 2.533, 2.545, 2.559]}, "barrier_eV": [2.22, 2.153, 2.08, 2.014, 1.939]}, "uniaxial_stress_along_[1 1 0]_unless_another_is_named": {"strain_%": [-1.0, 0.0, 1.0], "stress_GPa": [-0.94, 0.0, 0.91], "volume_change_per_unit_strain": 0.45, "lowest_form": {"direction": ["[1 0 -1]", null, "[1 1 0]"], "change_in_formation_energy_meV": [-134, 0, -8], "mean_distance_from_S_to_its_4_nearest_In_Å": [2.641, 2.645, 2.648], "mean_distance_from_an_empty_site_of_P_to_its_neighbours_Å": [2.198, 2.203, 2.211]}, "saddle": {"direction": ["[1 0 1]", null, "[1 -1 0]"], "change_in_formation_energy_meV": [-106, 0, -51], "mean_distance_from_S_to_its_4_nearest_In_Å": [2.637, 2.64, 2.647], "mean_distance_from_an_empty_site_of_P_to_its_neighbours_Å": [2.535, 2.533, 2.545]}, "barrier_eV": [2.107, 2.08, 2.036]}}, "run_times": ["r²SCAN relaxation and search for lower states of the perfect supercell, in the DFT code (256 atoms): 167 s on 32 vCPUs (AMD EPYC).", "r²SCAN relaxation and search for lower states, in the DFT code (255 atoms): 361 s on 32 vCPUs (AMD EPYC 9755).", "r²SCAN relaxations and searches for lower states under strain of the perfect supercell, in the DFT code, 8 runs (256 atoms): 262 to 556 s each on 32 vCPUs (AMD EPYC).", "r²SCAN relaxations and searches for lower states under strain, in the DFT code (255 atoms): 2,344 s on 32 vCPUs (AMD EPYC 9755).", "r²SCAN saddle search and search for lower states, in the DFT code (255 atoms): 5,596 s on 32 vCPUs (Intel Xeon).", "r²SCAN saddle searches and searches for lower states under strain, in the DFT code (255 atoms): 8,779 s on 32 vCPUs (AMD EPYC 9755).", "HSE06 relaxation and search for lower states of the perfect supercell, in the DFT code (256 atoms): 72 s on one H200.", "HSE06 relaxation and search for lower states, in the DFT code (255 atoms): 69 s on one H100.", "HSE06 saddle search and search for lower states, in the DFT code (255 atoms): 172 s on one H100.", "PBEsol relaxation and search for lower states of the perfect supercell, in the DFT code (256 atoms): 129 s on 32 vCPUs (AMD EPYC).", "PBEsol relaxation and search for lower states, in the DFT code (255 atoms): 177 s on 32 vCPUs (Intel Xeon 6975P-C).", "PBEsol saddle search and search for lower states, in the DFT code (255 atoms): 2,584 s on 32 vCPUs (Intel Xeon 6975P-C).", "DD-r²SCAN relaxation and search for lower states of the perfect supercell, in the DFT code (256 atoms): 83 s on one H200.", "DD-r²SCAN relaxation and search for lower states, in the DFT code (255 atoms): 97 s on one H100.", "DD-r²SCAN saddle search and search for lower states, in the DFT code (255 atoms): 229 s on one H100."]}